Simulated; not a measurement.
{"formula": "RbCl", "space_group": "Fm-3m", "property": "the optical frequencies, with the atoms that move in each", "method": {"name": "lattice dynamics at Γ, starting from the crystal as relaxed in optB88-vdW", "program": "VASP 6.6.1", "run_in": "optB88-vdW", "as_run": ["VASP calculated the vibrations at Γ from displacements in optB88-vdW, for the relaxed crystal."], "in_general": "The harmonic frequencies at the zone centre of the primitive cell are calculated in the ground state's own method and magnetic order, for a metal or an insulator. They leave out the longitudinal shift, anharmonicity and the rest of the zone, so they can't show that a crystal is stable. Against 15 or more crystals' measurements, r²SCAN's and HSE06's highest frequency was typically 2 or 3% off, more if soft. Our DFT code gives the force constants, or VASP the forces on displaced atoms, from which our own scripts take them. The scripts impose the crystal's symmetry and the acoustic sum rule, and find the modes."}, "notes": ["VASP calculated the vibrations at Γ from displacements in optB88-vdW, for the relaxed crystal."], "structure": {"cell": {"a": 6.557}, "sites": [["Rb", "4a", 0, 0, 0], ["Cl", "4b", 0.5, 0.5, 0.5]], "relaxed_in": "optB88-vdW", "starting_structure": "a measured one from the Crystallography Open Database"}, "values": {"lowest_optical_vibration_at_Γ_in_cm⁻¹": 126, "highest_vibration_at_Γ_without_the_longitudinal_shift_in_cm⁻¹": 126}, "notes_on_the_results": {"notes": ["Optical vibrations at Γ in cm⁻¹: 126 (×3). Its kinetic energy is 71% Cl and 29% Rb. In a polar crystal these are the transverse frequencies.", "Each element's frequency in cm⁻¹, if one of its atoms moved in every primitive cell, all in step, with the other atoms held, as a root mean square over sites and directions: Rb 68 and Cl 106. The root mean square of all the frequencies at Γ, with the three acoustic ones as zero, is 89 cm⁻¹."]}, "run_times": {"this_calculation": ["VASP, optB88-vdW forces in one displaced cell for Γ phonons, 2 runs (2 atoms, 5×5×5 k-mesh): 30 to 48 s each on 16 vCPUs."]}}